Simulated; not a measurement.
{"formula": "Tl3Mn2PaTe6", "space_group": "C2/m", "property": "orbital make-up of the electronic states", "method": {"name": "r²SCAN+rVV10, with Löwdin's projections of the states", "program": "our DFT code", "known_error": "In our tests on 61 crystals, our DFT code and VASP agreed within 0.05 eV on a centre and 1 point on a share nine times in ten, but another choice of orbitals often changes a share by 10 to 60% of itself, and typically moves a centre by 0.1 eV, or by 0.3 for an early metal's d and 0.7 for a metal's p."}, "notes": ["Our DFT code projects the states on free atoms' orbitals, made orthogonal by Löwdin's method, and our own script averages over energy, so counts and shares are approximate.", "A shell's centre is the mean energy of the middle 80% of its filled states, over all its element's atoms, and its marks are the means around their 10% and 90% points. Its count includes its share of the bonds, so a formally empty shell has one too.", "In reality the 5f states of Pa are much changed by spin–orbit coupling and by correlation, which are left out, so their figures are only a rough guide.", "The shares of the highest filled and the lowest empty state are means over any states that are degenerate with them. Those within 0.3 eV can differ, since a flatter band nearby can outweigh that state.", "The rest of the states lies in shells that aren't named, such as most elements' outer s, or in no orbital, as between the atoms. Most metals' empty p shells aren't projected on, so their neighbours' counts and shares take in part of that weight.", "The d shell of Pa is wide enough to take in part of the neighbours' states, so its weight in the filled states can be too high.", "These states are calculated without spin–orbit coupling, which would split Te 5p and Tl 6p.", "The remaining notes are on the crystal's structure and ground state.", "Few compounds of Pa have been made, so a missing competing phase is likelier than usual.", "Without a U, the gap in r²SCAN+rVV10 of a compound with moments on an open d shell can be several times too narrow.", "With spin–orbit coupling a gap in r²SCAN+rVV10 is usually too narrow, so it needn't be nearer the real one than the gap without.", "r²SCAN+rVV10 can choose the wrong magnetic order, or give one to a crystal that really has none."], "structure": {"cell": {"a": 7.324, "b": 12.673, "c": 8.487, "beta": 106.75}, "sites": [["Tl", "2a", 0, 0, 0], ["Tl", "4g", 0, 0.3378, 0], ["Mn", "4h", 0, 0.1677, 0.5], ["Pa", "2d", 0, 0.5, 0.5], ["Te", "4i", 0.2265, 0, 0.7039], ["Te", "8j", 0.2386, 0.3297, 0.706]], "relaxed_in": "r²SCAN+rVV10", "starting_structure": "a calculated one from the Alexandria database"}, "values": {"filled_shells": {"Tl 6s": {"electrons_per_atom": 1.9, "centre_eV": -5.02, "lower_mark_eV": -6.4, "upper_mark_eV": -1.3}, "Tl 6p": {"electrons_per_atom": 1.1, "centre_eV": null, "lower_mark_eV": null, "upper_mark_eV": -1.1}, "Mn 3d": {"electrons_per_atom": 5.4, "centre_eV": -3.31, "lower_mark_eV": -3.9, "upper_mark_eV": -1.5}, "Pa 6d": {"electrons_per_atom": 2.8, "centre_eV": null, "lower_mark_eV": null, "upper_mark_eV": -1.2}, "Pa 5f": {"electrons_per_atom": 1.7, "centre_eV": -1.13, "lower_mark_eV": -2.9, "upper_mark_eV": -0.3}, "Te 5s": {"electrons_per_atom": 1.7, "centre_eV": -10.81, "lower_mark_eV": -11.7, "upper_mark_eV": -8.4}, "Te 5p": {"electrons_per_atom": 4.5, "centre_eV": -2.33, "lower_mark_eV": -4.5, "upper_mark_eV": -0.7}}, "shares_within_0.3_eV_of_the_valence_band_top_percent": {"Te 5p": 54, "Pa 5f": 17, "Mn 3d": 11, "Tl 6s": 9, "Pa 6d": 4, "Tl 6p": 3, "Te 5s": 1, "the rest": 1}, "shares_within_0.3_eV_of_the_conduction_band_bottom_percent": {"Pa 5f": 86, "Te 5p": 4, "Tl 6p": 3, "Mn 3d": 3, "Pa 6d": 1, "the rest": 2}, "shares_of_the_highest_filled_state_percent": {"Pa 5f": 46, "Te 5p": 37, "Tl 6s": 14, "Te 5s": 1, "the rest": 1}, "shares_of_the_lowest_empty_state_percent": {"Pa 5f": 93, "Tl 6p": 3, "Mn 3d": 1, "Te 5p": 1, "the rest": 1}}, "ground_state": {"method": "r²SCAN+rVV10", "program": "our DFT code", "energy_above_hull_meV_per_atom": 0, "magnetic_order": "antiferromagnetic"}, "notes_on_the_results": {"notes": ["Part of Tl 6p lies far down, among the s bands, which pull its lower mark down to −11.0 eV, and can pull its centre too, which comes out at −4.26 eV, so neither is given as a value.", "Part of Pa 6d lies far down, among the s bands, which pull its lower mark down to −10.8 eV, and can pull its centre too, which comes out at −3.72 eV, so neither is given as a value.", "Energies are from the valence-band top, and states are counted down to −12 eV, or −17 for Tl 6s, Tl 6p, Pa 6d, Te 5s and Te 5p. A shell may have gaps between its marks, so its centre is a mean and needn't be a level. Weight in a distant band can pull a mark far out, and the centre too."]}, "run_times": {"this_property": ["Our DFT code, r²SCAN+rVV10 single point with density of states (12 atoms, 100 k-points, 567-point k-mesh for the density of states, spin-polarised): 4.4 min on 16 vCPUs (Intel Xeon)."]}}